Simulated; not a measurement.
{"formula": "Ca4GeP4", "space_group": "P4_2/nmc", "property": "lattice thermal conductivity", "of": {"temperature_K": 300}, "method": {"name": "the phonons' Boltzmann equation with three-phonon, four-phonon and isotope scattering, and wave-like tunnelling between branches, on forces from r²SCAN", "program": "The DFT code, phono3py 4.13 and FourPhonon 1.3, with our own scripts for the force constants", "known_error": "In our test of r²SCAN near 300 K on 44 crystals that are bonded in three dimensions, it lay typically 13% above single crystals' measured values and 50% above polycrystals', and one in ten was off by a factor of 2."}, "notes": ["The crystal is taken as perfectly ordered, and any mixing of its elements on one kind of site, as in a solid solution, would usually lower the conductivity, and greatly if their masses differ widely.", "The conductivity is a mean over directions, for the perfect lattice as it is at 0 K, whether or not that survives to this temperature.", "The force constants were fitted to the forces in 66 randomly displaced supercells, with Born charges found by perturbation theory with r²SCAN.", "The strongest bonds set the cubic forces' share, which says little of a loosely held atom.", "The carriers' medians are weighted by the heat that each mode carries, and that of the free path needn't be the product of the other two. These medians follow whichever modes still carry the heat, so more scattering can raise them.", "Branches are counted from the lowest at each wavevector.", "The phonons' mesh has 441 wavevectors, and a listed mode's share of the heat is that of all its equivalent wavevectors together. The modes nearest Γ also stand for the longer waves that the mesh misses, so their shares, and those of the lowest frequencies, depend on the mesh.", "Tunnelling between branches is in the conductivity, and is left out of the shares of the heat and of the medians.", "Wavevectors q are in the reciprocal axes of the conventional cell."], "caution": "The crystal's structure or ground state is in some doubt; see the notes after the results.", "values": {"conductivity_W_per_m_K": 3.8, "conductivity_by_axis_W_per_m_K": {"a": 4.1, "b": 4.1, "c": 3.3}, "isotopically_pure_conductivity_W_per_m_K": 3.9, "conductivity_in_100_nm_grains_W_per_m_K": 2.4, "conductivity_by_axis_within_one_100_nm_grain_W_per_m_K": {"a": 2.5, "b": 2.5, "c": 2.1}, "frequency_below_which_heat_is_carried_in_100_nm_grains_cm-1": {"50%": 68, "90%": 172}, "percent_of_heat_by_the_lowest_three_branches_in_100_nm_grains": 65, "lattice_thermal_diffusivity_mm2_per_s": 2.4, "isochoric_heat_capacity_MJ_per_m3_K": 1.61, "heat_carriers": {"median_free_path_nm": 51, "median_speed_km_per_s": 3.2, "median_lifetime_ps": 15, "percent_of_heat_capacity_that_carries_half_the_heat": 0.52}, "frequency_below_which_heat_is_carried_cm-1": {"50%": 49, "90%": 146}, "percent_of_heat_by_frequency_cm-1": {"0 to 20": 6, "20 to 40": 29, "40 to 60": 25, "60 to 80": 17, "80 to 100": 6, "100 to 120": 3, "120 to 140": 3, "140 to 160": 3, "160 to 180": 3, "180 to 200": 2, "over 200": 4}, "percent_of_heat_by_branch": {"1": 27, "2": 25, "3": 26, "4": 3, "5": 2, "6": 1, "7 to 54": 16}, "modes_that_carry_the_most_heat": [{"branch": 3, "at": "q = (1/7, 0, 1/9)", "equivalent_wavevectors": 8, "frequency_cm-1": 49, "speed_km_per_s": 5.8, "lifetime_ps": 27, "percent_of_heat": 7.1}, {"branch": 3, "at": "q = (1/7, 0, 0)", "equivalent_wavevectors": 4, "frequency_cm-1": 36, "speed_km_per_s": 6.1, "lifetime_ps": 36, "percent_of_heat": 6.0}, {"branch": 1, "at": "q = (1/7, 0, 0)", "equivalent_wavevectors": 4, "frequency_cm-1": 20, "speed_km_per_s": 3.4, "lifetime_ps": 110, "percent_of_heat": 5.6}, {"branch": 2, "at": "q = (1/7, 1/7, 1/9)", "equivalent_wavevectors": 8, "frequency_cm-1": 36, "speed_km_per_s": 3.5, "lifetime_ps": 44, "percent_of_heat": 3.8}, {"branch": 2, "at": "q = (1/7, 1/7, 0)", "equivalent_wavevectors": 4, "frequency_cm-1": 29, "speed_km_per_s": 3.5, "lifetime_ps": 60, "percent_of_heat": 2.8}, {"branch": 1, "at": "q = (0, 0, 1/9)", "equivalent_wavevectors": 2, "frequency_cm-1": 20, "speed_km_per_s": 3.3, "lifetime_ps": 110, "percent_of_heat": 2.8}, {"branch": 2, "at": "q = (0, 0, 1/9)", "equivalent_wavevectors": 2, "frequency_cm-1": 20, "speed_km_per_s": 3.3, "lifetime_ps": 110, "percent_of_heat": 2.8}, {"branch": 1, "at": "q = (1/7, 1/7, 0)", "equivalent_wavevectors": 4, "frequency_cm-1": 28, "speed_km_per_s": 3.2, "lifetime_ps": 65, "percent_of_heat": 2.6}], "heat_capacity_weighted_anharmonic_linewidth_percent_of_frequency": 2.0, "cubic_forces_at_classical_thermal_displacements_percent_of_harmonic": 19, "four_phonon_percent_of_heat_carrying_phonons_scattering": 5, "tunnelling_percent_of_conductivity": 7}, "structure": {"origin_choice": 2, "cell": {"a": 8.295, "c": 6.191}, "sites": [["Ca", "8g", 0.25, 0.0184, 0.5696], ["Ge", "2a", 0.75, 0.25, 0.75], ["P", "8g", 0.25, 0.517, 0.0369]], "relaxed_in": "r²SCAN", "starting_structure": "a calculated one from the Alexandria database"}, "ground_state": {"method": "r²SCAN", "program": "dft", "energy_above_hull_meV_per_atom": 26, "magnetic_order": "none"}, "notes_on_the_results": {"notes": ["The conductivity would be 5% higher without four-phonon scattering, and unchanged in the relaxation-time approximation.", "Our own correction for the longest sound waves, which phono3py's mesh samples poorly, gives 15% of the conductivity.", "The grains' walls are taken to scatter every phonon. The conductivity in grains includes 0.28 W/(m K) of tunnelling, which was calculated again with the walls' scattering added to the modes' widths. The values by axis within one grain include tunnelling.", "Tunnelling isn't calculated again for the mean values without four-phonon scattering and with one isotope of each element, but is held at 0.28 W/(m K).", "By the fitted force constants, the lowest optical mode at Γ is 98 cm⁻¹, moving the atoms mostly perpendicular to c, with 77% of its kinetic energy on Ca and 23% on P; and the lowest mode of the waves that double the cell, at X, is 66 cm⁻¹, moving the atoms mostly along c, with 43% of its kinetic energy on Ca, 33% on P and 24% on Ge. A mode can be low because its atoms are heavy, so these shares needn't show which atom is held most loosely.", "A separate calculation of its harmonic spectrum, by frozen waves, found no imaginary mode at its own wavevectors.", "The remaining notes are on the crystal's structure and ground state.", "The crystal lies 26 meV per atom above another structure of this formula, one built by analogy with a form of Ca₄SiP₄, in space group P-43n.", "In r²SCAN, a gap as narrow as this crystal's is often half the real one, or less."]}, "run_times": {"this_property": ["Drawing of randomly displaced supercells: 2 s on 4 vCPUs (AMD EPYC).", "r²SCAN single point, 70 runs: from 15 s (54 atoms, 12 k-points) to 1.8 min (90 atoms, 3×3×3 k-mesh) on 16 vCPUs (AMD EPYC), summing to 48 min.", "r²SCAN DFPT permittivity and Born charges with their ground state (18 atoms, 96 k-points, further k-points of its own for the field's response): 68 s on 16 vCPUs (AMD EPYC).", "phono3py and FourPhonon, phonon Boltzmann transport with three-phonon scattering and randomly sampled four-phonon processes, after a fit of force constants to given forces (18 atoms, 441 three-phonon q-points): 2.8 min on 16 vCPUs (AMD EPYC).", "Together these used 14 vCPU-hours."]}}